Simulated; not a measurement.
{"formula": "Gd4TiO4Se4", "space_group": "C2/m", "property": "infrared spectrum", "method": {"name": "r²SCAN, from the harmonic vibrations at Γ and the Born charges, with those charges from Berry phases, and with the electronic permittivity in PBEsol", "program": "dft", "known_error": "In our tests of r²SCAN on 200 measured infrared and Raman lines of 41 crystals, half of the frequencies were within 1.6% and nine in ten within 7%, soft ones worst, but no intensity was compared with a measurement; none of those tests was on a magnet."}, "notes": ["By symmetry, the optical modes are 12Ag + 6Bg, seen in Raman spectra alone; and 6Au + 12Bu, seen in infrared spectra alone.", "Only a few kinds of bond are examined in naming a mode's motion, so it may also stretch others.", "The magnetic order has less symmetry than the atoms, and the modes are averaged over its domains, so any splitting that it causes is left out.", "The lines are at their harmonic, transverse frequencies, and a negative one is imaginary. Stability away from Γ wasn't calculated. Intensities are areas, averaged over directions and for a mole of the formula as it's written. A relative one has the largest as 100, and is null where symmetry forbids the line. Brackets give the direction of the field that is absorbed. Only the main shares of the kinetic energy are given.", "The remaining notes are on the crystal's structure and ground state.", "r²SCAN can choose the wrong magnetic order, or give one to a crystal that really has none."], "caution": "Some of these results are doubtful; see the notes after them.", "values": {"infrared_active_lines": 18, "strongest_line_cm-1": null, "as_calculated_for_the_unstable_structure": {"strongest_line_cm-1": null, "its_intensity_km_per_mol": null, "total_intensity_km_per_mol": 12179, "highest_polar_longitudinal_frequency_cm-1": 616, "lines": [{"frequency_cm-1": -112, "symmetry": "Au (∥ b)", "relative_intensity": 100, "raman_active": false, "kinetic_energy": "Ti 82%, Se 18%"}, {"frequency_cm-1": 67, "symmetry": "Bu (⊥ b)", "relative_intensity": 0, "raman_active": false, "kinetic_energy": "Gd 56%, Se 28%"}, {"frequency_cm-1": 70, "symmetry": "Bg", "relative_intensity": null, "raman_active": true, "kinetic_energy": "Gd 54%, Se 45%"}, {"frequency_cm-1": 81, "symmetry": "Ag", "relative_intensity": null, "raman_active": true, "kinetic_energy": "Gd 80%, Se 15%"}, {"frequency_cm-1": 83, "symmetry": "Au (∥ b)", "relative_intensity": 0, "raman_active": false, "kinetic_energy": "Se 59%, Gd 31%"}, {"frequency_cm-1": 93, "symmetry": "Bu (⊥ b)", "relative_intensity": 5, "raman_active": false, "kinetic_energy": "Se 55%, Gd 41%"}, {"frequency_cm-1": 98, "symmetry": "Bg", "relative_intensity": null, "raman_active": true, "kinetic_energy": "Se 53%, Gd 46%"}, {"frequency_cm-1": 99, "symmetry": "Bu (⊥ b)", "relative_intensity": 12, "raman_active": false, "kinetic_energy": "Se 67%, Gd 31%"}, {"frequency_cm-1": 102, "symmetry": "Au (∥ b)", "relative_intensity": 1, "raman_active": false, "kinetic_energy": "Gd 69%, Se 27%"}, {"frequency_cm-1": 102, "symmetry": "Ag", "relative_intensity": null, "raman_active": true, "kinetic_energy": "Gd 97%"}, {"frequency_cm-1": 110, "symmetry": "Ag", "relative_intensity": null, "raman_active": true, "kinetic_energy": "Se 99%"}, {"frequency_cm-1": 110, "symmetry": "Au (∥ b)", "relative_intensity": 17, "raman_active": false, "kinetic_energy": "Se 65%, Gd 33%"}, {"frequency_cm-1": 111, "symmetry": "Bg", "relative_intensity": null, "raman_active": true, "kinetic_energy": "Gd 94%"}, {"frequency_cm-1": 126, "symmetry": "Ag", "relative_intensity": null, "raman_active": true, "kinetic_energy": "Se 83%, Gd 16%"}, {"frequency_cm-1": 130, "symmetry": "Bg", "relative_intensity": null, "raman_active": true, "kinetic_energy": "Se 97%"}, {"frequency_cm-1": 130, "symmetry": "Bu (⊥ b)", "relative_intensity": 15, "raman_active": false, "kinetic_energy": "Se 80%, Gd 17%"}, {"frequency_cm-1": 149, "symmetry": "Bu (⊥ b)", "relative_intensity": 23, "raman_active": false, "kinetic_energy": "Se 77%, Gd 23%"}, {"frequency_cm-1": 163, "symmetry": "Ag", "relative_intensity": null, "raman_active": true, "kinetic_energy": "Se 58%, Gd 41%"}, {"frequency_cm-1": 165, "symmetry": "Ag", "relative_intensity": null, "raman_active": true, "kinetic_energy": "Gd 83%, Se 16%"}, {"frequency_cm-1": 168, "symmetry": "Bu (⊥ b)", "relative_intensity": 1, "raman_active": false, "kinetic_energy": "Gd 90%"}, {"frequency_cm-1": 180, "symmetry": "Ag", "relative_intensity": null, "raman_active": true, "kinetic_energy": "Se 64%, Gd 36%"}, {"frequency_cm-1": 183, "symmetry": "Ag", "relative_intensity": null, "raman_active": true, "kinetic_energy": "Se 57%, Gd 41%"}, {"frequency_cm-1": 250, "symmetry": "Bu (⊥ b)", "relative_intensity": 2, "raman_active": false, "kinetic_energy": "Ti 69%, Se 17%", "motion": "shifts TiO₂ groups"}, {"frequency_cm-1": 288, "symmetry": "Bu (⊥ b)", "relative_intensity": 12, "raman_active": false, "kinetic_energy": "Ti 50%, O 36%", "motion": "shifts TiO₂ groups"}, {"frequency_cm-1": 338, "symmetry": "Bu (⊥ b)", "relative_intensity": 61, "raman_active": false, "kinetic_energy": "O 78%, Ti 16%", "motion": "stretches Gd–O"}, {"frequency_cm-1": 357, "symmetry": "Ag", "relative_intensity": null, "raman_active": true, "kinetic_energy": "O 97%", "motion": "turns TiO₂ groups"}, {"frequency_cm-1": 358, "symmetry": "Au (∥ b)", "relative_intensity": 99, "raman_active": false, "kinetic_energy": "O 93%", "motion": "stretches Gd–O"}, {"frequency_cm-1": 394, "symmetry": "Bu (⊥ b)", "relative_intensity": 47, "raman_active": false, "kinetic_energy": "O 91%", "motion": "stretches Gd–O"}, {"frequency_cm-1": 395, "symmetry": "Ag", "relative_intensity": null, "raman_active": true, "kinetic_energy": "O 96%", "motion": "stretches Gd–O"}, {"frequency_cm-1": 398, "symmetry": "Bg", "relative_intensity": null, "raman_active": true, "kinetic_energy": "O 97%", "motion": "turns TiO₂ groups"}, {"frequency_cm-1": 429, "symmetry": "Au (∥ b)", "relative_intensity": 0, "raman_active": false, "kinetic_energy": "O 98%", "motion": "stretches Gd–O"}, {"frequency_cm-1": 463, "symmetry": "Bu (⊥ b)", "relative_intensity": 77, "raman_active": false, "kinetic_energy": "O 91%", "motion": "stretches Gd–O"}, {"frequency_cm-1": 476, "symmetry": "Bg", "relative_intensity": null, "raman_active": true, "kinetic_energy": "O 99%", "motion": "stretches Gd–O"}, {"frequency_cm-1": 497, "symmetry": "Ag", "relative_intensity": null, "raman_active": true, "kinetic_energy": "O 98%", "motion": "stretches Gd–O"}, {"frequency_cm-1": 561, "symmetry": "Bu (⊥ b)", "relative_intensity": 58, "raman_active": false, "kinetic_energy": "O 76%, Ti 23%", "motion": "stretches Ti–O antisymmetrically"}, {"frequency_cm-1": 618, "symmetry": "Ag", "relative_intensity": null, "raman_active": true, "kinetic_energy": "O 99%", "motion": "stretches Ti–O symmetrically"}]}}, "structure": {"cell": {"a": 15.881, "b": 3.761, "c": 9.699, "beta": 117.85}, "sites": [["Gd", "4i", 0.2233, 0, 0.3258], ["Gd", "4i", 0.475, 0, 0.6689], ["Ti", "2a", 0, 0, 0], ["O", "4i", 0.0517, 0, 0.2204], ["O", "4i", 0.3172, 0, 0.5901], ["Se", "4i", 0.116, 0, 0.6322], ["Se", "4i", 0.3793, 0, 0.984]], "relaxed_in": "r²SCAN", "starting_structure": "a measured one from the Crystallography Open Database"}, "ground_state": {"method": "r²SCAN", "program": "dft", "energy_above_hull_meV_per_atom": 0, "magnetic_order": "antiferromagnetic", "kind_of_order_is_decided_in_this_method": false}, "notes_on_the_results": {"notes": ["HSE06 gave no electronic permittivity. The response to a field didn't converge with the k-points of our usual mesh, and no finer one was run. So PBEsol stood in for HSE06. In our tests PBEsol+U's value was 8 to 34% above HSE06's in seven magnets, and 81% in one with a narrow gap, so it doesn't compare well with another crystal's in HSE06.", "The mode at 112i cm⁻¹ would give the strongest line if its frequency were real. The second strongest line, at 358 cm⁻¹, is 99% as strong as the strongest, so a small error could make them change places. No line or strength counts as a value, since the structure is unstable.", "The Born charges, as means over directions and each element's atoms, are 4.16 for Gd, 5.83 for Ti, −3.05 for O and −2.56 for Se. A line's dipole needn't follow from the mean Born charges, since their principal values run from 3.24 to 5.06 for Gd, from 3.03 to 9.28 for Ti, from −4.51 to −1.92 for O and from −4.57 to −1.26 for Se.", "An imaginary frequency means that in r²SCAN the crystal would distort along that vibration. Moving the atoms along the vibration at 112i cm⁻¹ would lower the space group to C2.", "The remaining notes are on the crystal's structure and ground state.", "The magnetic order is undecided, since the lowest states are too close to rank with confidence.", "At its size, the gap in r²SCAN is typically 20 to 40% too narrow, by our tests, and can be under half the real one."]}, "run_times": {"this_property": ["r²SCAN finite-difference Γ-point phonons with their ground state (26 atoms, 90 k-points, spin-polarised): 2.0 h on 16 vCPUs (AMD EPYC).", "r²SCAN single point with Berry-phase polarisation, 40 runs (26 atoms, 100 k-points, spin-polarised): 99 s to 4.0 min each on 16 vCPUs, summing to 1.9 h.", "HSE06 single point (26 atoms, 18 k-points, spin-polarised): 1.9 min on 16 vCPUs (AMD EPYC).", "HSE06 DFPT permittivity and Born charges with their ground state (26 atoms, 18 k-points, spin-polarised): 78 min on 32 vCPUs (AMD EPYC).", "PBEsol single point, 2 runs (26 atoms, spin-polarised): 21 s (3×3×3 k-mesh) and 55 s (90 k-points) on 16 vCPUs (AMD EPYC).", "PBEsol single point with band energies, 3 runs (26 atoms, 90 k-points, spin-polarised): from 56 s (bands at 15 k-points) to 2.5 min (bands at 180 k-points) on 16 vCPUs (AMD EPYC), summing to 4.8 min.", "PBEsol DFPT permittivity and Born charges with their ground state (26 atoms, 90 k-points, 240-point k-mesh for the density and further k-points of its own for the field's response, spin-polarised): 31 min on 32 vCPUs (Intel Xeon).", "Together these used 122 vCPU-hours."]}}